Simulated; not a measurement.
{"formula": "CsNdTa2O7", "space_group": "P4/mmm", "property": "electronic permittivity and Born charges", "method": {"name": "HSE06 perturbation theory, with the ions held, on the structure from r²SCAN", "program": "our DFT code", "known_error": "In our tests of HSE06 on 19 crystals without moments, the electronic permittivity was typically 2% from the measured one, and at worst 35% too low, but no tested crystal had 4f in the core."}, "notes": ["The indices and the reflectance, at normal incidence, hold well below the gap and above the vibrations, and the polarisability is by Clausius and Mossotti's relation. A single permittivity is a mean over directions, and the single index and the reflectance follow from the mean electronic permittivity. The principal indices are listed lowest first, and the birefringence is their spread.", "Tensors have x along a and y in the plane of a and b, and a Born tensor is that of the atom at its site's listed position, with a row for each direction of the field. An element's sites are numbered in the structure's order.", "The values leave out spin–orbit coupling.", "The remaining notes are on the crystal's structure and ground state.", "Nd is calculated as trivalent, with its 4f electrons held in the core, so their moment and levels are left out. Its PAW file is pslibrary's, regenerated with an added f projector that was set by agreement with VASP.", "The gap in r²SCAN is usually too narrow, but the 4f levels that are left out, above all Pr's and Tb's, can really lie inside a wide gap, and make the real one narrower still.", "The ground state's values with spin–orbit coupling are our DFT code's without it, plus the changes that VASP finds in r²SCAN, since our DFT code can't add it with our PAW files that hold 4f electrons in the core."], "caution": "Some of these results are doubtful; see the notes after them.", "structure": {"cell": {"a": 3.882, "c": 11.376}, "sites": [["Cs", "1a", 0, 0, 0], ["Nd", "1b", 0, 0, 0.5], ["Ta", "2h", 0.5, 0.5, 0.3036], ["O", "1d", 0.5, 0.5, 0.5], ["O", "2h", 0.5, 0.5, 0.1467], ["O", "4i", 0, 0.5, 0.3417]], "relaxed_in": "r²SCAN", "starting_structure": "a calculated one from the Open Quantum Materials Database"}, "values": {"electronic_permittivity": 3.72, "refractive_index": 1.93, "principal_refractive_indices": [1.886, 1.951, 1.951], "birefringence": 0.065, "reflectance_below_the_gap": 0.101, "electronic_polarisability_Å3_per_formula_unit": 19.5, "electronic_permittivity_tensor": [[3.81, 0, 0], [0, 3.81, 0], [0, 0, 3.56]], "born_charges_e": [{"site": "Cs", "mean": 1.49, "tensor": [[1.36, 0, 0], [0, 1.36, 0], [0, 0, 1.76]]}, {"site": "Nd", "mean": 3.97, "tensor": [[4.39, 0, 0], [0, 4.39, 0], [0, 0, 3.11]]}, {"site": "Ta", "mean": 6.0, "tensor": [[6.4, 0, 0], [0, 6.4, 0], [0, 0, 5.19]]}, {"site": "O1", "mean": -2.69, "tensor": [[-2.57, 0, 0], [0, -2.57, 0], [0, 0, -2.91]]}, {"site": "O2", "mean": -1.96, "tensor": [[-1.22, 0, 0], [0, -1.22, 0], [0, 0, -3.45]]}, {"site": "O3", "mean": -2.71, "tensor": [[-4.91, 0, 0], [0, -1.87, 0], [0, 0, -1.36]]}]}, "ground_state": {"method": "r²SCAN", "program": "our DFT code", "energy_above_hull_meV_per_atom": 32, "magnetic_order_without_4f_moments": "none"}, "notes_on_the_results": {"notes": ["The structure's stability wasn't tested in HSE06. In r²SCAN a vibration at Γ is imaginary, at 39i cm⁻¹."]}, "run_times": {"this_property": ["Our DFT code, HSE06 single point (11 atoms, 32 k-points): 26 s on 16 vCPUs (AMD EPYC).", "Our DFT code, HSE06 DFPT permittivity and Born charges with their ground state (11 atoms, 32 k-points): 2.3 min on 16 vCPUs (AMD EPYC).", "Together these used 44 vCPU-minutes."]}}